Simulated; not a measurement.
{"formula": "SrZnPF", "space_group": "P4/nmm", "property": "electronic permittivity and Born charges", "method": {"name": "HSE06 perturbation theory, with the ions held, on the structure from r²SCAN", "program": "dft", "known_error": "In our tests of HSE06 on 19 crystals without moments, the electronic permittivity was typically 2% from the measured one, and at worst 35% too low."}, "notes": ["The indices and the reflectance, at normal incidence, hold well below the gap and above the vibrations, and the polarisability is by Clausius and Mossotti's relation. A single permittivity is a mean over directions, and the single index and the reflectance follow from the mean electronic permittivity. The principal indices are listed lowest first, and the birefringence is their spread.", "Tensors have x along a and y in the plane of a and b, and a Born tensor is that of the atom at its site's listed position, with a row for each direction of the field.", "The structure's stability wasn't tested in HSE06.", "The remaining notes are on the crystal's structure and ground state.", "The gap in r²SCAN is typically 20 to 30% too narrow, by our tests."], "caution": "Some of these results are doubtful; see the notes after them.", "values": {"electronic_permittivity": 6.0, "refractive_index": 2.45, "principal_refractive_indices": [2.058, 2.622, 2.622], "birefringence": 0.564, "reflectance_below_the_gap": 0.176, "electronic_polarisability_Å3_per_formula_unit": 10.8, "electronic_permittivity_tensor": [[6.88, 0, 0], [0, 6.88, 0], [0, 0, 4.24]], "born_charges_e": [{"site": "Sr", "mean": 2.86, "tensor": [[2.61, 0, 0], [0, 2.61, 0], [0, 0, 3.36]]}, {"site": "Zn", "mean": 1.55, "tensor": [[2.07, 0, 0], [0, 2.07, 0], [0, 0, 0.51]]}, {"site": "P", "mean": -2.71, "tensor": [[-3.33, 0, 0], [0, -3.33, 0], [0, 0, -1.48]]}, {"site": "F", "mean": -1.69, "tensor": [[-1.34, 0, 0], [0, -1.34, 0], [0, 0, -2.39]]}]}, "structure": {"origin_choice": 2, "cell": {"a": 4.014, "c": 9.014}, "sites": [["Sr", "2c", 0.25, 0.25, 0.3411], ["Zn", "2a", 0.75, 0.25, 0], ["P", "2c", 0.25, 0.25, 0.8394], ["F", "2b", 0.75, 0.25, 0.5]], "relaxed_in": "r²SCAN", "starting_structure": "a measured one from the Crystallography Open Database"}, "ground_state": {"method": "r²SCAN", "program": "dft", "energy_above_hull_meV_per_atom": 0, "magnetic_order": "none"}, "notes_on_the_results": {"notes": ["Where the gap without exact exchange is narrow or closed, as it is here, HSE06's electronic permittivity can be far off."]}, "run_times": {"this_property": ["HSE06 single point (8 atoms, 64 k-points): 16 s on 16 vCPUs (AMD EPYC).", "HSE06 DFPT permittivity and Born charges with their ground state, 2 runs (8 atoms): 2.4 min (64 k-points) and 22 min (216 k-points) on 16 vCPUs.", "Together these used 6.5 vCPU-hours."]}}